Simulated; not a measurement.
{"formula": "CoTi2O2(PO4)2", "space_group": "P2_1/c", "property": "band gap and magnetic moments under pressure", "method": {"name": "r²SCAN+U (U = 2.3 eV on Co and 1.4 eV on Ti), from cells of slightly less and more volume with the shape and atoms relaxed, at 0 K", "program": "dft", "known_error": "In our tests of r²SCAN on nine mostly stiff crystals without moments, the gap's dE/d ln V was on average 1.0 eV from the measured one and its dE/dP 7 meV per GPa, though a soft crystal's error per GPa can be many times that, and those tests say nothing of a magnet's slopes."}, "notes": ["The remaining notes are on the crystal's structure and ground state.", "In our tests on oxides, the gap in r²SCAN with a U missed measured ones by 0.5 eV on average, and was about as often too wide as too narrow.", "r²SCAN+U can choose the wrong magnetic order, or give one to a crystal that really has none."], "caution": "Some of these results are doubtful; see the notes after them.", "values": {"gap_slope_with_pressure_meV_per_GPa": null, "gap_slope_with_log_volume_eV": null, "least_direct_gap_slope_with_log_volume_eV": null, "log_moment_slope_with_log_volume": 0.01, "hydrostatic_bulk_modulus_GPa": 98.5}, "structure": {"cell": {"a": 7.364, "b": 7.393, "c": 7.298, "beta": 119.11}, "sites": [["Co", "2a", 0, 0, 0], ["Ti", "4e", 0.267, 0.2231, 0.791], ["P", "4e", 0.2463, 0.6239, 0.9963], ["O", "4e", 0.0574, 0.7495, 0.4081], ["O", "4e", 0.2235, 0.0027, 0.3182], ["O", "4e", 0.2327, 0.1629, 1.0039], ["O", "4e", 0.2576, 0.5111, 0.1775], ["O", "4e", 0.4411, 0.7401, 0.0746]], "relaxed_in": "r²SCAN+U (U = 2.3 eV on Co and 1.4 eV on Ti)", "starting_structure": "a calculated one from the Materials Project"}, "ground_state": {"method": "r²SCAN+U", "program": "dft", "energy_above_hull_meV_per_atom": 0, "band_gap_eV": 3.12, "magnetic_order": "ferromagnetic", "kind_of_order_is_decided_in_this_method": false}, "notes_on_the_results": {"notes": ["With 2% less and more volume (steps of 0.02 in ln V), and the shape and atoms relaxed, in the same magnetic order, the pressure changes by +2.02 and −1.92 GPa, which is a bulk modulus of 98.5 GPa. Each 1% of volume changes a by 0.18%, b by 0.55% and c by 0.40%, and the angles too.", "The r²SCAN+U gap changes by −21 meV when squeezed and by +11 meV when stretched. Those make no single slope. The squeezed side alone gives a dE/d ln V of 1.05 eV and the stretched side 0.56, and neither counts as a result.", "The least direct gap changes by +3 meV when squeezed and by +13 meV when stretched. Those make no single slope. The squeezed side alone gives a dE/d ln V of −0.16 eV and the stretched side 0.63, and neither counts as a result.", "The integral of the spin density's size, which is 0.20 μB per atom, changes by −0.02% when squeezed and by 0.00% when stretched, so d ln m/d ln V is 0.01. The net moment doesn't change.", "The remaining notes are on the crystal's structure and ground state.", "The magnetic order is undecided, since the lowest states are too close to rank with confidence."]}, "run_times": {"this_property": ["r²SCAN+U relaxation in a fixed cell, 9 runs (30 atoms, 5×5×5 k-mesh, spin-polarised): from 81 s (4 steps) to 3.3 min (7 steps) on 16 vCPUs (AMD EPYC), summing to 18 min.", "r²SCAN+U single point with band energies, 3 runs (30 atoms, 5×5×5 k-mesh, spin-polarised): from 39 s to 51 s (both of those: bands at 55 k-points) on 16 vCPUs (AMD EPYC), summing to 2.2 min.", "Together these used 5.4 vCPU-hours."]}}